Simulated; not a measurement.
{"series": "Ions by the loss of H from CH₃₋ₙFₙ, in the gas", "what_changes": "the number of H ligands that F replaces, n", "about": "These values are gathered from the members' own records, and the series may have further members that aren't given here. A pair of members is compared in the methods that have both. The methods disagree on it if two put it in opposite orders, each by more than any stated margin, and it's otherwise too close to tell if one is within that margin. Signs are counted likewise. A percentage is null where the mean size is within the margin. Agreement between methods doesn't show that they're right.", "quantities": [{"quantity": "the threshold at 0 K of dissociative attachment, with the electron on what is lost, in eV", "methods_and_checks": ["A threshold is the least energy that an electron has to bring for the parts at rest, with no barrier or resonance calculated, and a negative one means that the step gives out energy. Single points in PySCF, in a triple-zeta basis with diffuse functions (quadruple zeta for CCSD(T)), on ωB97X-D3(BJ) structures, with a shared spin–orbit shift and, unless the value is vertical, zero-point energy. A member may never have been made. Each ion has the lowest form that any start reached. Other isomers weren't searched for, and may lie lower. Thresholds of attachment aren't checked against measurements."], "members": [{"member": "e⁻ + CH3 → CH2 + H⁻", "ωB97M-V": 3.95, "PBE0-D3(BJ)": 4.04, "r²SCAN-D4": 3.94, "B2GP-PLYP-D3(BJ)": 4.16, "CCSD(T)": 3.98}, {"member": "e⁻ + CH2F → CHF + H⁻", "ωB97M-V": 3.22, "PBE0-D3(BJ)": 3.66, "r²SCAN-D4": 3.57, "B2GP-PLYP-D3(BJ)": 3.6, "CCSD(T)": 3.27}, {"member": "e⁻ + CHF2 → CF2 + H⁻", "ωB97M-V": 1.85, "PBE0-D3(BJ)": 2.31, "r²SCAN-D4": 2.28, "B2GP-PLYP-D3(BJ)": 2.27, "CCSD(T)": 1.94}], "agreement": {"margin": 0.05, "all methods": {"on_each_member's_sign": {"agree": 3, "disagree": 0}, "on_each_pair's_order": {"agree": 3, "disagree": 0}}, "PBE0-D3(BJ) against ωB97M-V": {"on_each_member's_sign": {"agree": 3, "disagree": 0}, "on_each_pair's_order": {"agree": 3, "disagree": 0}, "mean_difference": 0.33, "mean_absolute_difference_as_percent_of_the_mean_size": 11.0, "mean_absolute_difference_in_changes_between_members_as_percent_of_their_mean_size": 17.6}, "r²SCAN-D4 against ωB97M-V": {"on_each_member's_sign": {"agree": 3, "disagree": 0}, "on_each_pair's_order": {"agree": 3, "disagree": 0}, "mean_difference": 0.257, "mean_absolute_difference_as_percent_of_the_mean_size": 8.8, "mean_absolute_difference_in_changes_between_members_as_percent_of_their_mean_size": 21.0}, "B2GP-PLYP-D3(BJ) against ωB97M-V": {"on_each_member's_sign": {"agree": 3, "disagree": 0}, "on_each_pair's_order": {"agree": 3, "disagree": 0}, "mean_difference": 0.337, "mean_absolute_difference_as_percent_of_the_mean_size": 11.2, "mean_absolute_difference_in_changes_between_members_as_percent_of_their_mean_size": 10.0}, "CCSD(T) against ωB97M-V": {"on_each_member's_sign": {"agree": 3, "disagree": 0}, "on_each_pair's_order": {"agree": 3, "disagree": 0}, "mean_difference": 0.0567, "mean_absolute_difference_as_percent_of_the_mean_size": 1.9, "mean_absolute_difference_in_changes_between_members_as_percent_of_their_mean_size": 2.9}}}, {"quantity": "the threshold at 0 K of dissociative ionisation, in eV", "methods_and_checks": ["A threshold is the least energy that an electron has to bring for the parts at rest, with no barrier or resonance calculated, and a negative one means that the step gives out energy. Single points in PySCF, in a triple-zeta basis with diffuse functions (quadruple zeta for CCSD(T)), on ωB97X-D3(BJ) structures, with a shared spin–orbit shift and, unless the value is vertical, zero-point energy. A member may never have been made. Each ion has the lowest form that any start reached. Other isomers weren't searched for, and may lie lower. The check that follows covers only the members that are marked as within it. On 16 measured thresholds of dissociative ionisation (of halomethanes, three hydrides and three carbonyls), ωB97M-V is off by a mean of 0.25 eV (2.1%), which passes the limit of 3% that was set beforehand, as do its trends."], "members": [{"member": "e⁻ + CH3 → CH2⁺ + H + 2 e⁻", "ωB97M-V": 14.99, "PBE0-D3(BJ)": 15.1, "r²SCAN-D4": 15.22, "B2GP-PLYP-D3(BJ)": 14.92, "CCSD(T)": 15.04}, {"member": "e⁻ + CHF2 → CF2⁺ + H + 2 e⁻", "ωB97M-V": 14.01, "PBE0-D3(BJ)": 14.02, "r²SCAN-D4": 13.98, "B2GP-PLYP-D3(BJ)": 14.02, "CCSD(T)": 14.07}], "agreement": {"margin": 0.05, "all methods": {"on_each_member's_sign": {"agree": 2, "disagree": 0}, "on_each_pair's_order": {"agree": 1, "disagree": 0}}, "PBE0-D3(BJ) against ωB97M-V": {"on_each_member's_sign": {"agree": 2, "disagree": 0}, "on_each_pair's_order": {"agree": 1, "disagree": 0}, "mean_difference": 0.06, "mean_absolute_difference_as_percent_of_the_mean_size": 0.4, "mean_absolute_difference_in_changes_between_members_as_percent_of_their_mean_size": 10.2}, "r²SCAN-D4 against ωB97M-V": {"on_each_member's_sign": {"agree": 2, "disagree": 0}, "on_each_pair's_order": {"agree": 1, "disagree": 0}, "mean_difference": 0.1, "mean_absolute_difference_as_percent_of_the_mean_size": 0.9, "mean_absolute_difference_in_changes_between_members_as_percent_of_their_mean_size": 26.5}, "B2GP-PLYP-D3(BJ) against ωB97M-V": {"on_each_member's_sign": {"agree": 2, "disagree": 0}, "on_each_pair's_order": {"agree": 1, "disagree": 0}, "mean_difference": -0.03, "mean_absolute_difference_as_percent_of_the_mean_size": 0.3, "mean_absolute_difference_in_changes_between_members_as_percent_of_their_mean_size": 8.2}, "CCSD(T) against ωB97M-V": {"on_each_member's_sign": {"agree": 2, "disagree": 0}, "on_each_pair's_order": {"agree": 1, "disagree": 0}, "mean_difference": 0.055, "mean_absolute_difference_as_percent_of_the_mean_size": 0.4, "mean_absolute_difference_in_changes_between_members_as_percent_of_their_mean_size": 1.0}}}, {"quantity": "the threshold at 0 K of dissociative attachment, with the electron on what remains, in eV", "methods_and_checks": ["A threshold is the least energy that an electron has to bring for the parts at rest, with no barrier or resonance calculated, and a negative one means that the step gives out energy. Single points in PySCF, in a triple-zeta basis with diffuse functions (quadruple zeta for CCSD(T)), on ωB97X-D3(BJ) structures, with a shared spin–orbit shift and, unless the value is vertical, zero-point energy. A member may never have been made. Each ion has the lowest form that any start reached. Other isomers weren't searched for, and may lie lower. Thresholds of attachment aren't checked against measurements."], "members": [{"member": "e⁻ + CH3 → CH2⁻ + H", "ωB97M-V": 4.06, "PBE0-D3(BJ)": 4.08, "r²SCAN-D4": 4.09, "B2GP-PLYP-D3(BJ)": 4.11, "CCSD(T)": 4.07}, {"member": "e⁻ + CHF2 → CF2⁻ + H", "ωB97M-V": 2.46, "PBE0-D3(BJ)": 2.58, "r²SCAN-D4": 2.53, "B2GP-PLYP-D3(BJ)": 2.53, "CCSD(T)": 2.52}], "agreement": {"margin": 0.05, "all methods": {"on_each_member's_sign": {"agree": 2, "disagree": 0}, "on_each_pair's_order": {"agree": 1, "disagree": 0}}, "PBE0-D3(BJ) against ωB97M-V": {"on_each_member's_sign": {"agree": 2, "disagree": 0}, "on_each_pair's_order": {"agree": 1, "disagree": 0}, "mean_difference": 0.07, "mean_absolute_difference_as_percent_of_the_mean_size": 2.1, "mean_absolute_difference_in_changes_between_members_as_percent_of_their_mean_size": 6.2}, "r²SCAN-D4 against ωB97M-V": {"on_each_member's_sign": {"agree": 2, "disagree": 0}, "on_each_pair's_order": {"agree": 1, "disagree": 0}, "mean_difference": 0.05, "mean_absolute_difference_as_percent_of_the_mean_size": 1.5, "mean_absolute_difference_in_changes_between_members_as_percent_of_their_mean_size": 2.5}, "B2GP-PLYP-D3(BJ) against ωB97M-V": {"on_each_member's_sign": {"agree": 2, "disagree": 0}, "on_each_pair's_order": {"agree": 1, "disagree": 0}, "mean_difference": 0.06, "mean_absolute_difference_as_percent_of_the_mean_size": 1.8, "mean_absolute_difference_in_changes_between_members_as_percent_of_their_mean_size": 1.2}, "CCSD(T) against ωB97M-V": {"on_each_member's_sign": {"agree": 2, "disagree": 0}, "on_each_pair's_order": {"agree": 1, "disagree": 0}, "mean_difference": 0.035, "mean_absolute_difference_as_percent_of_the_mean_size": 1.1, "mean_absolute_difference_in_changes_between_members_as_percent_of_their_mean_size": 3.1}}}]}